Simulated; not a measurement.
{"formula": "BeF2", "space_group": "P6_222", "property": "relaxed structure and formation energy", "method": {"name": "r²SCAN", "program": "dft", "known_error": "On oxides and halides in our tests, it missed measured formation enthalpies by 0.07 eV per atom and volumes by 1% on average. Its competing phases and elements may have used any of our builds. Put on one zero, their energies agreed within 0.13 meV per atom in nine of ten, but about one magnetic run in fifty ended in another state."}, "notes": ["A learned potential took the relaxation's first steps, and DFT finished it. No distortion of lower symmetry was looked for, except any that an order of spins or orbitals brings, so the crystal may be unstable against one.", "The hull is built from a list of measured and predicted phases of these elements, in the same method. Most of those were relaxed by a learned potential and then loosely by DFT, which in a few left the potential's cell as it was.", "The formation energy is relative to hcp Be and F₂ molecules.", "A real form can lie above another if it is made at high pressure or temperature. DFT can also misrank two forms, as r²SCAN puts rutile above anatase, and hcp Co above bcc.", "The gap of a halide in r²SCAN is typically 25 to 35% too narrow, by our tests."], "values": {"formation_energy_eV_per_atom": -3.493, "energy_above_hull_meV_per_atom": 10, "cohesive_energy_eV_per_atom": 5.34, "band_gap_eV": 8.96, "gap_is_direct": false, "least_direct_gap_eV": 9.04, "density_g_per_cm3": 2.15, "volume_Å3_per_atom": 12.12, "magnetic_order": "none", "dimensions_of_bonding": 3, "is_polar": false, "nearest_neighbours_Å": {"Be–F": 1.54}, "neighbours": {"Be": "4 F at 1.54 Å [BeF₄ tetrahedron]", "F": "2 Be at 1.54 Å (154° apart)"}, "shortest_distances_of_other_pairs_Å": {"Be–Be": 3.01}, "lowest_mixture_of_other_formulas": [{"formula": "BeF4", "space_group": "Pnma", "share_of_atoms": 0.833, "formation_energy_eV_per_atom": -1.757, "structure_is_from": "the Materials Project"}, {"formula": "Be", "share_of_atoms": 0.167}], "energy_above_that_mixture_meV_per_atom": -2028}, "measured": ["The measured melting point is 825 K, by drop calorimetry (Taylor, RI 6664, 1965).", "Measured on BeF2 (phase not stated): cohesive energy 359.4 kcal/mol (experimental atomization energy per formula unit).", "Measured on BeF2 (phase not stated): cohesive energy 5.195 eV per atom.", "Measured on BeF2 (phase not stated): cohesive energy 359.4 kcal/mol.", "Measured on BeF2 (amorphous, glass): density 1.99 g/cm³.", "Measured on BeF2 (amorphous, vitreous): density 2 g/cm³.", "Measured on BeF2 (amorphous, glass): density 1.982 g/cm³.", "Measured on BeF2 (phase not stated): formation enthalpy -1014 kJ/mol (298 K).", "Measured on BeF2 (phase not stated): formation enthalpy -1011 kJ/mol (298 K).", "Measured on BeF2 (quartz type, P3121): formation enthalpy -1026.8 kJ/mol (298 K).", "Measured: volume 12.43 Å³/atom (diffraction)."], "structure": {"cell": {"a": 4.862, "c": 5.33}, "sites": [["Be", "3c", 0.5, 0, 0], ["F", "6j", 0.2093, 0.4186, 0.5]], "relaxed_in": "r²SCAN", "before_relaxation": {"source": "a calculated one from the Materials Project", "space_group": "P6_222", "cell": {"a": 4.865, "c": 5.332}, "sites": [["Be", "3c", 0.5, 0, 0], ["F", "6j", 0.2094, 0.4188, 0.5]]}}, "notes_on_the_results": {"notes": ["Through its 4 F, Be shares corners with 4 Be (Be–F–Be 154°).", "The crystal lies 10 meV per atom above another structure of this formula, a measured one (COD 4324085) in space group P3_121. That structure has a formation energy of −3.503 eV per atom and 11.0 Å³ per atom, and is listed with 9 atoms in its primitive cell. On its own mesh of k-points, that structure's gap is 9.4 eV in r²SCAN.", "The relaxed crystal is itself among the listed phases, one from the Materials Project, and the Materials Project or the COD lists a sample in its space group.", "No moments survive from a start with parallel spins.", "The band gap is indirect, from M to Γ. The least direct gap lies at Γ."]}, "run_times": {"relaxation_and_ground_state": ["The learned potential PET-MAD, first guess at the structure, which DFT may not use (9 atoms): 10 s on 4 vCPUs (Intel Xeon).", "r²SCAN single point, 2 runs (9 atoms): 8 s (5×5×5 k-mesh, spin-polarised) and 8 s (448 k-points) on 4 vCPUs (AMD EPYC).", "r²SCAN relaxation (9 atoms, 5×5×5 k-mesh, 6 steps): 7 s on 4 vCPUs (AMD EPYC).", "r²SCAN single point with band energies, 2 runs (9 atoms, 5×5×5 k-mesh): 5 s (bands at 24 k-points) and 10 s (bands at 72 k-points) on 4 vCPUs (AMD EPYC).", "Together these used 3.2 vCPU-minutes."]}}